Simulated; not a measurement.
{"formula": "Tl5CoCl8", "space_group": "I-4m2", "property": "refractive index and optical absorption", "method": {"name": "r²SCAN+U+rVV10 by independent particles, moved to HSE06's gap, without excitons, local fields, phonons or spin–orbit coupling", "program": "dft", "known_error": "We have no test on magnets, and in our tests on 54 other crystals with direct gaps over 1.2 eV, it missed the refractive index measured below the gap by 3% on average."}, "notes": ["In a magnet one shift for all transitions is crude, and those within an ion's own shell, which colour many such crystals, are missing. If p, d or f levels of Tl form a band edge, spin–orbit coupling mixes them, which can brighten a weak or forbidden transition, though not one that parity forbids.", "HSE06 can hold up moments and open a false gap in a compound that is really a metal, as many with one d electron or a mixed valence are.", "The onsets share the error of HSE06's gap. In our tests on 44 magnetic insulators of 3d metals, HSE06 missed the measured gap, mostly an edge of absorption, by 0.7 eV on average, and was usually too wide.", "The remaining notes are on the crystal's structure and ground state.", "In our tests on five chlorides and bromides, the gap in r²SCAN with a U was up to 1.5 eV too narrow.", "r²SCAN+U+rVV10 can choose the wrong magnetic order, or give one to a crystal that really has none.", "With a U, an order of the d orbitals can distort a crystal far more than it really does."], "caution": "Some of these results are doubtful; see the notes after them.", "structure": {"cell": {"a": 8.704, "c": 12.528}, "sites": [["Tl", "2a", 0, 0, 0], ["Tl", "8i", 0.2415, 0, 0.3773], ["Co", "2c", 0, 0.5, 0.25], ["Cl", "8i", 0.2802, 0, 0.1423], ["Cl", "8i", 0.3011, 0, 0.644]], "relaxed_in": "r²SCAN+U+rVV10 (U = 2.3 eV on Co)", "starting_structure": "a calculated one from the Alexandria database"}, "values": {"refractive_index_at_long_wavelengths": 2.07, "electronic_permittivity": 4.29, "refractive_index_at_589_nm": 1.93, "refractive_index_at_589_nm_by_polarisation": {"across c": 1.91, "along c": 1.97}, "birefringence_at_long_wavelengths": 0.043, "birefringence_at_589_nm": 0.221, "abbe_number": null, "onset_of_direct_absorption_at_1_per_μm_eV": 1.23, "onset_above_band_gap_eV": 0.07, "onset_of_direct_absorption_at_10_per_μm_eV": 1.72, "direct_absorption_at_589_nm_per_μm": 16, "efficiency_of_an_ideal_solar_cell_0.5_μm_thick_by_direct_absorption_percent": 28.6}, "ground_state": {"method": "r²SCAN+U+rVV10", "program": "dft", "energy_above_hull_meV_per_atom": 152, "magnetic_order": "antiferromagnetic"}, "notes_on_the_results": {"notes": ["Every transition is moved up by 0.57 eV, which makes the least direct gap 1.18 eV, as in HSE06. The band gap in HSE06 is 1.16 eV, and without phonons nothing is absorbed between the two.", "The transition across r²SCAN+U+rVV10's least direct gap is forbidden or nearly so: its Kane energy 2|p|²/m is under 0.01 eV. No transition at that point up to 3.0 eV higher has a mean Kane energy of 1 eV.", "The polarisations' onsets lie close together: their spread, from where one reaches 1 per μm to where all do, is 0.02 eV.", "Up to 8 eV, the mean ε₂, smoothed by 0.1 eV, has 5 peaks, of which the lowest in energy and the most prominent are 2.6 at 1.8 eV, 4.9 at 5.3 eV, 6.7 at 6.5 eV and 4.2 at 7.7 eV.", "Light of 589 nm lies above the direct gap, so the index there is the real part of a complex one, which we haven't tested and which can change fast with the wavelength. The mean index rises by 0.3569 from 656 to 486 nm, for an Abbe number of 2.5, which doesn't count, since the crystal absorbs at or near those wavelengths.", "Sunlight (AM1.5G) offers 41.9 mA/cm² above the band gap of 1.16 eV, of which a film 500 nm thick on a mirror, with no reflection at its front, absorbs 36.0. With only the radiative loss of a perfect absorber with that gap, a film's efficiency would be 28.6%.", "The order of its spins splits polarisations that the given structure makes alike, so the spread of the onsets is unsure, and the birefringence may owe something to that order.", "The remaining notes are on the crystal's structure and ground state.", "The crystal's relaxation began in space group F-43m with 14 atoms in the primitive cell, and didn't keep that symmetry."]}, "run_times": {"this_property": ["HSE06 single point with band energies (28 atoms, 8 k-points, bands at 6 k-points, spin-polarised): 2.6 min on 32 vCPUs (Intel Xeon).", "r²SCAN+U+rVV10 single point with independent-particle optics (28 atoms, 54 k-points, 310 bands, k·p interpolation between the k-points, spin-polarised): 2.0 min on 16 vCPUs (AMD EPYC).", "r²SCAN+U+rVV10 single point with independent-particle optics (28 atoms, 54 k-points, 1 k-point for the optics, 56 empty bands, spin-polarised): 3.4 min on 16 vCPUs (Intel Xeon).", "Together these used 2.8 vCPU-hours."]}}